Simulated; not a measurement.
{"formula": "C7H4O2ClF", "space_group": "P-1", "property": "Bader charges", "method": {"name": "r²SCAN+rVV10, with Bader's analysis of the density", "program": "our DFT code", "known_error": "In our tests on over 100 crystals, our DFT code's and VASP's mean charges of an element differed by 0.01 e in the median, and by about 0.3 e at most, in perchlorates, where our DFT code's match a calculation with all the electrons."}, "notes": ["Sites are numbered by element in the order of the structure's list, and are given only where an element's atoms differ by 0.05 e or more.", "A Bader charge is not an oxidation state: in a salt it's usually smaller, and in an alloy it also counts how the atoms share the space.", "Our own script averages the atoms' charges, and gives any maximum of the density on a bond between two like atoms of a non-metal or metalloid to those atoms.", "The remaining notes are on the crystal's structure and ground state.", "In a crystal of molecules, the gap in r²SCAN+rVV10 was typically 35 to 45% narrower than by G₀W₀ in our tests."], "values": {"mean_charges_e": {"C": 0.33, "H": 0.25, "O": -1.24, "Cl": -0.19, "F": -0.69}, "charges_of_unlike_sites_e": {"C1": 0.03, "C2": 0.08, "C3": 0.03, "C4": 0.48, "C5": -0.01, "C6": 0.07, "C7": 1.66, "H1": 0.13, "H2": 0.13, "H3": 0.11, "H4": 0.66}, "mean_basin_volumes_Å3": {"C": 9.1, "H": 4.6, "O": 16.2, "Cl": 27.9, "F": 15.4}}, "structure": {"cell": {"a": 3.646, "b": 7.672, "c": 11.869, "alpha": 77.06, "beta": 86.29, "gamma": 77.33}, "sites": [["C", "2i", 0.0058, 0.0685, 0.2301], ["C", "2i", 0.0338, 0.3009, 0.7023], ["C", "2i", 0.1245, 0.7629, 0.1891], ["C", "2i", 0.1402, 0.0027, 0.6633], ["C", "2i", 0.1389, 0.9489, 0.1581], ["C", "2i", 0.1625, 0.1842, 0.6276], ["C", "2i", 0.2793, 0.6454, 0.107], ["H", "2i", 0.0162, 0.2121, 0.2056], ["H", "2i", 0.2821, 0.2335, 0.5439], ["H", "2i", 0.2591, 0, 0.0748], ["H", "2i", 0.4347, 0.3618, 0.0338], ["O", "2i", 0.2453, 0.4859, 0.1188], ["O", "2i", 0.4605, 0.727, 0.018], ["Cl", "2i", 0.0866, 0.5233, 0.6534], ["F", "2i", 0.2707, 0.8909, 0.5907]], "relaxed_in": "r²SCAN+rVV10", "starting_structure": "a measured one from the Crystallography Open Database"}, "ground_state": {"method": "r²SCAN+rVV10", "program": "our DFT code", "energy_above_hull_meV_per_atom": 231, "magnetic_order": "none"}, "run_times": {"this_property": ["Our DFT code, r²SCAN+rVV10 single point with Bader charges (30 atoms, 150 k-points): 23 s on 16 vCPUs (AMD EPYC)."]}}